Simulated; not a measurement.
{"material": "amorphous Sb₁₉Ge₁₈Te₆₃", "nominal_atomic_percent": {"Ge": 18.0, "Sb": 19.0, "Te": 63.0}, "how_its_cells_were_made": "A learned potential (a NEP) cooled 6 melts of about 100 atoms (starting temperature 1200 K) at 0.7 to 2.1 K/ps, under 0.3 GPa, and another, PET-MAD, annealed them. VASP, in r²SCAN+rVV10 without spin, then relaxed each glass's atoms and volume at 0 K. The melts were cooled under a load, which was chosen to bring six trial glasses near their measured densities. So fast a quench leaves more disorder than a real glass has, and the composition may really crystallise or unmix.", "remarks": ["Some of these results are doubtful; see the notes after them."], "cell": "Number 1 of 5. One cell's values scatter about the glass's.", "atoms_in_the_cell": {"Ge": 18, "Sb": 20, "Te": 64}, "structure": {"method": "A learned potential's quench, last relaxed in r²SCAN+rVV10 by our DFT code.", "cubic_cell_side_angstrom": 15.163, "positions_angstrom": {"Ge": [[13.69, 9.59, 7.41], [2.78, 1.55, 5.13], [7.94, 8.34, 14.1], [6.1, 7.89, 6.81], [12.67, 12.37, 15.06], [9.39, 3.71, 13.48], [11.24, 12.04, 6.4], [11.56, 4.92, 6.57], [12.61, 1.75, 14.76], [6.21, 2.53, 11.52], [2.55, 10.16, 6.99], [6.84, 13.74, 4.14], [5.75, 6.0, 12.22], [13.55, 4.91, 12.99], [7.71, 14.26, 9.69], [5.39, 10.32, 4.54], [12.88, 6.33, 9.32], [8.36, 3.81, 3.92]], "Sb": [[0.7, 3.57, 2.37], [10.46, 0.96, 6.33], [1.96, 10.47, 10.94], [3.97, 5.86, 4.5], [11.86, 3.47, 2.91], [4.42, 13.75, 7.66], [3.97, 13.06, 1.51], [4.55, 9.81, 13.63], [14.7, 1.23, 8.15], [14.76, 13.62, 6.37], [0.69, 11.81, 14.33], [1.64, 8.98, 1.74], [7.8, 8.86, 10.34], [3.26, 3.4, 14.38], [7.88, 11.24, 1.04], [8.73, 11.73, 7.4], [9.55, 14.46, 13.6], [13.26, 9.25, 12.16], [3.17, 3.84, 10.04], [13.21, 10.99, 3.39]], "Te": [[4.92, 10.29, 1.41], [6.53, 3.46, 5.73], [11.8, 8.72, 9.74], [6.49, 7.59, 4.28], [0.26, 2.69, 10.6], [9.19, 8.74, 1.17], [12.99, 14.62, 13.38], [13.79, 6.31, 6.85], [7.97, 11.29, 4.17], [12.25, 13.89, 4.78], [5.61, 7.29, 14.82], [12.1, 0.64, 8.89], [9.34, 1.45, 3.59], [5.37, 13.31, 10.34], [14.88, 6.03, 10.98], [9.83, 1.62, 15.16], [2.02, 8.0, 4.41], [8.35, 7.33, 7.98], [6.1, 4.42, 9.73], [10.02, 5.77, 4.61], [11.72, 3.33, 12.0], [12.67, 2.71, 5.58], [10.3, 13.22, 0.98], [15.11, 3.19, 14.31], [2.89, 1.05, 1.23], [7.7, 14.4, 6.97], [13.93, 8.96, 1.54], [3.89, 1.37, 11.29], [14.63, 11.69, 11.35], [4.7, 1.72, 3.28], [3.22, 12.72, 13.48], [0.56, 14.74, 14.13], [2.76, 5.33, 1.3], [1.03, 8.77, 8.83], [0.67, 15.08, 10.37], [3.57, 1.33, 7.61], [8.51, 2.82, 7.57], [12.4, 6.8, 14.25], [4.25, 13.08, 4.44], [2.95, 5.56, 12.34], [1.31, 11.83, 2.08], [7.48, 10.8, 13.28], [5.05, 8.27, 10.75], [6.25, 3.39, 14.0], [1.7, 8.87, 13.36], [6.65, 14.79, 1.46], [5.43, 10.41, 7.4], [8.5, 1.24, 11.05], [1.6, 3.89, 5.24], [8.83, 6.87, 12.11], [9.61, 12.56, 10.03], [7.41, 4.79, 1.76], [13.9, 5.51, 2.9], [13.39, 1.17, 2.09], [10.09, 5.38, 0.37], [10.93, 4.57, 9.13], [4.0, 6.44, 7.33], [1.95, 12.54, 8.32], [11.49, 9.66, 5.21], [6.73, 14.27, 13.9], [0.95, 15.08, 4.19], [0.2, 10.92, 5.33], [11.3, 10.9, 13.29], [12.92, 12.05, 8.4]]}}, "density": {"method": "The volume that VASP's r²SCAN+rVV10 gave after the learned potential's quench.", "known_error": "It was about 4% under the measured density in 32 chalcogenide glasses and films.", "g_per_cm3": 5.67}, "thermal_conductivity": {"method": "Calculated by the harmonic theory of Allen and Feldman, in r²SCAN+rVV10 without spin, by our plane-wave PAW DFT code. That relaxed the cell's atoms again at its volume, to 0.003 eV/Å, and found its force constants by perturbation theory, at 300 eV and Γ. They were interpolated to 4×4×4 wavevectors. The long-ranged forces of the Born charges are left out in this cell, where the filled and empty levels at that k-point, which may be a defect's, lie within 0.5 eV, and the levels there are smeared by 0.05 eV. A mode's diffusivity sums its couplings to the others by the heat flux, and we gave that sum's delta function a Gaussian's standard deviation of 0.27 meV, which is four spacings of the lower half of the modes. The modes have Bose–Einstein statistics, and the structure is frozen at every temperature. Anharmonicity, the long free paths of sound waves, any electrons' heat and a film's interfaces are left out.", "known_error": "It usually reads low, and it failed its check on changes. For about 35 chalcogenide glasses and films at room temperature, it gave a median of about 0.75 of the measured value, and 0.6 to 1.15 for eight in ten. Most bulk selenides read about 0.7, as did Ge₂Sb₂Te₅, the best-measured film, while one laboratory's films and two Te-rich glasses mostly read high. It followed the changes among bulk Ge–Ga–Se glasses, but among like tellurides it did worse than assuming none. Other temperatures are unchecked, and many such glasses soften or crystallise below 600 K.", "cautions": ["Some of these results are doubtful; see the notes after them."], "at_300_k_w_per_m_k": 0.156, "along_x_y_and_z_at_300_k_w_per_m_k": [0.149, 0.139, 0.18], "by_temperature_w_per_m_k": {"100 K": 0.148, "150 K": 0.153, "200 K": 0.155, "250 K": 0.156, "300 K": 0.156, "400 K": 0.157, "500 K": 0.157, "600 K": 0.157}, "notes_on_the_results": {"cautions": ["In this cell, some interpolated modes away from Γ are imaginary, and are left out."]}}, "notes_on_the_results": {"remarks": ["4 of the 6 melts showed Bragg peaks at first, and ended amorphous only when cooled again, faster.", "1 of the 6 melts ended with crystallites or stacked layers, and is left out."]}, "run_times": ["r²SCAN+rVV10 relaxation, perturbation theory and Allen–Feldman sums in our DFT code (102 atoms): 3,121 s on 16 vCPUs (AMD EPYC)."]}